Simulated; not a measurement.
{"film": "amorphous Ta₂O₅", "gas": "He", "method": "Plane-wave PAW DFT in VASP 6.6.1, at Γ, in fixed periodic cells with one neutral molecule or atom of the gas. The learned potential PET-MAD-S 1.6, with D3, proposed the sites and paths, and chose the optimiser's steps. Any structure here was then relaxed on r²SCAN+rVV10's own forces, with a cutoff of 400 eV and VASP's standard PAW datasets for most non-metals. Those settings also gave the vibrations, and leave multiple bonds such as N₂'s about 1% too long. Energies are single points at those structures, with more accurate datasets and a cutoff of 600 eV, in r²SCAN+rVV10, rev-vdW-DF2, PBE0-D3(BJ) and r²SCAN. The last lacks long-range dispersion, and any of them may prefer another site or path than the first's. Spin is assumed to be absent. Energies have no zero-point or thermal term, unless they say so.", "cells": "The film is modelled by 6 periodic cells, with no surface, which were chosen from 8 for a low energy and a wide gap. First the learned potential PET-MAD-S 1.6 quenched them from the melt at a median of about 70 K/ps, with springs to keep hot anions from pairing. r²SCAN, in an earlier build of our DFT code, then aged each by keeping whichever of over 100 local disturbances lowered it, and r²SCAN+rVV10 relaxed it to zero stress. This case tried 5 of them, with their atoms relaxed again in VASP.", "check_against_measurements": "This case has no verdict of its own. r²SCAN+rVV10's medians, with zero-point energy, were compared with measurements by marks that were set beforehand. Plain, melt-quenched amorphous SiO₂ passes, against silica glass. For He, Ne, H₂, O₂, Ar and N₂ the barriers to diffusion are off by 0.11 eV (14%) on average, and the permeabilities, at 200 to 1,000 °C, by a factor of 5. With Kr too, the permeabilities' activation energies are off by 0.16 eV (19%). Ar's barriers are too high, and O₂'s and N₂'s too low. SiO₂ of ordinary density that was built by bond switching is too open: its permeabilities are about 30 times too high, and their activation energies just miss their mark of 25%. A looser set of four barriers to diffusion, whose real films may differ from these cells, is off by 44%, and misses its mark of 35%. He's in amorphous ZrSiO₄ is within 1%, and water's is too low by under 10% in SiO₂ and by about a quarter in porous SiCOH, but H₂'s in hydrogenated carbon is six times too high. Against membranes that probably have pores or defects, with no mark, the activation energies of He and H₂ in SiC:H are six to eight times too high, and in the most methylated SiCOH, He's is about 20% too high and CO₂'s a third of the measured one. So a deposited film may pass a gas far more easily than these cells do.", "known_errors": "These are of the barrier to permeation in r²SCAN+rVV10, with percentages of the values' mean size. A case's cells scatter by 0.42 eV (37%) on average, as a standard deviation, so a median of five is itself rough. In cells of 22 films, nearly all of light elements, eight k-points or single points in a second code (our DFT code) each moved it by under 0.01 eV (under 1%) on average. Relaxing at the final settings moved it by 0.02 eV (1%), mostly through one cell that fell by a fifth. In the learned potential, eight copies of the cell with one molecule lowered it by 0.04 eV (3%) on average, and by up to 0.12 eV, in the 20 that converged. A harder search from another seed gave the same value, to 0.03 eV, in 24 of 28 cells, a lower one in two, a higher one in one, and no path in one. ", "film_alone": {"atoms_in_a_cell": {"O": 75, "Ta": 30}, "density_g_per_cm3": 7.72, "median_gap_at_Γ_eV": {"r²SCAN+rVV10": 3.7, "rev-vdW-DF2": 3.28, "PBE0-D3(BJ)": 5.52, "r²SCAN": 3.71}}, "definitions": "A cell's path is the lowest that was found on which the gas can go on without end, in any one direction, through the periodic film. A window is a narrow place between two voids, and a top is a maximum of the energy along a path. The barrier to permeation is the highest top's energy minus the free gas's, and is negative where the whole path lies below that. The barrier to diffusion is that top's energy minus the cell's lowest site's, for a gas that has come to equilibrium among the sites. The gas has to stay whole, with no new covalent bond, though it may bind to a metal's ion, and H₂O, NH₃, HF and H₂ to any cation. Nothing here includes pinholes, cracks, grain boundaries, pores wider than a cell or transport after a reaction, any of which can carry far more in a real film. The potential searched the windows, dropping any hop in which the gas reacts, and it alone shows that a path joins up. DFT converged those of its tops that could be the highest, and their rivals, and then relaxed to both sides of the highest. A ring is a loop of the film's bonds at that top. The gas is followed in straight lines from the top to the minima on both sides, and may cross the smallest ring well before or after the top, which counts only if that ring is still whole. A larger ring is also named if one was found around the gas at the top. A top's lowest vibration is taken for the one along the path, and is left out. The gas's vibrations are harmonic, with the film held. One whose force constant is negative or under 0.05 eV/Å² is listed as soft, and is raised to that wherever it's used. The film's strain energy is that of its atoms as they stand, with the gas taken away, minus the relaxed film's. Two of the film's atoms count as bonded up to 0.33 Å beyond their covalent radii's sum, but not a metal to a metal, Si or Ge, nor two cations that only share an edge. A bond is listed as broken or made only if their distance also changes by more than 0.5 Å.", "cells_with_a_value": 5, "doubts": ["Some of these results are doubtful; see the notes after them."], "median_barrier_to_permeation_eV": {"r²SCAN+rVV10": 0.81, "rev-vdW-DF2": 0.9, "PBE0-D3(BJ)": 0.77, "r²SCAN": 0.87}, "methods_with_dispersion_agree_on_that": {"on_the_sign": true, "spread_eV": 0.13, "as_a_percent_of_r²SCAN+rVV10's": 16}, "median_barrier_to_diffusion_eV": {"r²SCAN+rVV10": 0.83, "rev-vdW-DF2": 0.91, "PBE0-D3(BJ)": 0.78, "r²SCAN": 0.82}, "r²SCAN+rVV10's_medians_with_the_gas's_zero-point_energy_eV": {"permeation": 0.87, "diffusion": 0.86}, "rough_permeability": {"about": "By transition-state theory at each cell's highest top alone: (kT/h) × (q_top/q_gas) × exp(−E/kT) × L²/(3V) ÷ RT. E is the barrier to permeation with no zero-point energy, L the path's repeat and V the cell's volume. q_top is the partition function of the gas's vibrations there, less the lowest, and q_gas the free ideal gas's in a unit volume, both from the bottoms of their wells. Every method takes r²SCAN+rVV10's vibrations. For a dilute gas, the flux through a film is this times the difference in pressure, divided by the thickness. It leaves out other paths and tops, tunnelling, the film's own motion and any change in the film on heating. It's therefore uncertain by a power of ten at best, and by many where the barrier is high, the film is cold or the cells differ.", "median_log10_of_mol_per_m_s_Pa": {"25 °C": {"r²SCAN+rVV10": -27.7, "rev-vdW-DF2": -29.2, "PBE0-D3(BJ)": -26.9, "r²SCAN": -28.6}, "200 °C": {"r²SCAN+rVV10": -22.4, "rev-vdW-DF2": -23.3, "PBE0-D3(BJ)": -21.9, "r²SCAN": -23.0}, "400 °C": {"r²SCAN+rVV10": -19.7, "rev-vdW-DF2": -20.4, "PBE0-D3(BJ)": -19.4, "r²SCAN": -20.1}}, "r²SCAN+rVV10's_in_each_cell": {"25 °C": [-27.7, -32.5, -26.2, -18.9, -30.8], "200 °C": [-22.4, -25.3, -21.3, -16.8, -24.4], "400 °C": [-19.7, -21.7, -18.9, -15.7, -21.2]}}, "by_cell": {"cell 1": {"search": "The potential tried 75 windows and relaxed 41 hops among 24 sites, in 16,473 force calls. The path repeats after 11.3 Å. DFT was run at 3 of its 5 tops, and at 9 of rival paths.", "highest_top": {"energy_above_the_free_gas_eV": {"r²SCAN+rVV10": 0.81, "rev-vdW-DF2": 0.9, "PBE0-D3(BJ)": 0.77, "r²SCAN": 0.87}, "r²SCAN+rVV10": {"it_is": "a converged saddle", "zero-point_energy_above_the_free_gas's_eV": 0.06, "gas's_wavenumbers_per_cm": [340, 670], "nearest_contacts_Å": "He···O 2.09, He···O 2.20, He···O 2.27, He···O 2.50, He···O 2.54, He···Ta 2.56", "gas's_Bader_charge": -0.03, "from_its_centre_to_the_untouched_film's_nearest_atom_Å": 1.73, "film's_largest_move_Å": "O 0.37", "film's_strain_energy_eV": 0.26, "film's_bonds_changed": "none", "film's_atoms_within_4_Å_of_that_centre": "O -0.12 -1.12 1.76; O 1.48 0.13 -1.62; O -1.20 1.23 -1.48; O -2.41 -0.15 0.65; O 0.90 2.37 0.11; Ta 0.57 1.90 -1.62; Ta -1.76 -2.02 0.99; O -1.69 -2.18 -0.96; O 1.99 0.80 2.00; Ta 0.69 -0.10 3.02; Ta -2.97 0.63 -0.94; O 0.87 -2.57 -1.90; Ta 2.23 -1.43 -2.30; O -0.70 1.15 3.36; Ta 2.48 2.49 1.35; O -0.69 -3.58 1.12; O 3.53 1.52 -0.05"}}, "barrier_to_diffusion_eV": {"r²SCAN+rVV10": 0.83, "rev-vdW-DF2": 0.91, "PBE0-D3(BJ)": 0.78, "r²SCAN": 0.82}, "the_step_across_that_top_in_r²SCAN+rVV10": {"gas's_move_Å": 3.8, "film's_largest_move_Å": 0.2, "smallest_ring_found_that_the_gas_passes_through": "Ta₅O₅", "larger_ring_found_around_the_gas_at_the_top": "Ta₆O₆", "top_above_the_minima_on_its_two_sides,_at_the_relaxations'_settings_eV": [0.73, 0.14]}}, "cell 2": {"search": "The potential tried 71 windows and relaxed 17 hops among 18 sites, in 11,420 force calls. The path repeats after 15.2 Å. DFT was run at 3 of its 7 tops, and at 0 of rival paths. It found a dip beside the highest, and so searched on beyond that.", "highest_top": {"energy_above_the_free_gas_eV": {"r²SCAN+rVV10": 1.1, "rev-vdW-DF2": 1.15, "PBE0-D3(BJ)": 1.12, "r²SCAN": 1.16}, "r²SCAN+rVV10": {"it_is": "a converged saddle", "zero-point_energy_above_the_free_gas's_eV": 0.07, "gas's_wavenumbers_per_cm": [440, 760], "nearest_contacts_Å": "He···O 2.06, He···O 2.09, He···O 2.25, He···O 2.35, He···Ta 2.50, He···O 2.59", "gas's_Bader_charge": -0.04, "from_its_centre_to_the_untouched_film's_nearest_atom_Å": 1.8, "film's_largest_move_Å": "O 0.30", "film's_strain_energy_eV": 0.27, "film's_bonds_changed": "none", "film's_atoms_within_4_Å_of_that_centre": "O 1.57 1.15 -0.70; O -1.77 -0.71 0.86; O 0.94 -2.01 0.35; O -1.51 1.41 -1.11; Ta 0.28 2.43 -0.53; O -0.93 -1.53 -1.87; Ta -0.48 -1.78 1.88; O -0.75 2.16 1.36; O 1.13 -0.71 2.35; O 1.88 -1.01 -1.98; Ta -2.83 -0.36 -0.66; Ta 0.75 -2.40 -1.55; Ta 2.75 -1.30 1.50; O 3.52 -0.31 0.03; Ta 3.06 0.55 -1.86; O -1.48 -3.22 0.98; O 1.27 3.46 0.68; O 0.71 3.09 -2.23; O -3.79 1.22 -0.10; O -1.36 -1.29 3.53"}}, "barrier_to_diffusion_eV": {"r²SCAN+rVV10": 1.06, "rev-vdW-DF2": 1.09, "PBE0-D3(BJ)": 1.08, "r²SCAN": 1.06}, "the_step_across_that_top_in_r²SCAN+rVV10": {"gas's_move_Å": 3.1, "film's_largest_move_Å": 0.3, "smallest_ring_found_that_the_gas_passes_through": "Ta₅O₅", "top_above_the_minima_on_its_two_sides,_at_the_relaxations'_settings_eV": [0.57, 0.07]}}, "cell 3": {"search": "The potential tried 74 windows and relaxed 23 hops among 19 sites, in 11,184 force calls. The path repeats after 15.6 Å. DFT was run at 3 of its 6 tops, and at 2 of rival paths.", "highest_top": {"energy_above_the_free_gas_eV": {"r²SCAN+rVV10": 0.74, "rev-vdW-DF2": 0.79, "PBE0-D3(BJ)": 0.75, "r²SCAN": 0.8}, "r²SCAN+rVV10": {"it_is": "a converged saddle", "zero-point_energy_above_the_free_gas's_eV": 0.06, "gas's_wavenumbers_per_cm": [340, 670], "nearest_contacts_Å": "He···O 2.15, He···O 2.20, He···O 2.22, He···O 2.54, He···Ta 2.68, He···Ta 2.76", "gas's_Bader_charge": -0.03, "from_its_centre_to_the_untouched_film's_nearest_atom_Å": 1.88, "film's_largest_move_Å": "O 0.29", "film's_strain_energy_eV": 0.2, "film's_bonds_changed": "none", "film's_atoms_within_4_Å_of_that_centre": "O 1.26 0.55 -1.66; O -0.65 0.03 2.11; O -2.13 -0.59 0.20; O 2.38 -0.58 0.68; Ta -1.38 -1.80 1.42; Ta 2.53 1.05 -0.31; O 0.29 -2.54 1.06; O -0.19 -1.85 -2.06; O 1.55 1.88 1.40; Ta -0.13 -0.15 -2.89; O -1.81 0.52 -2.27; Ta 0.08 1.57 2.72; Ta -3.29 -0.27 -1.32; Ta 2.25 -2.24 1.64; O -0.91 3.03 1.75; O 2.32 2.86 -1.17"}}, "barrier_to_diffusion_eV": {"r²SCAN+rVV10": 0.74, "rev-vdW-DF2": 0.76, "PBE0-D3(BJ)": 0.75, "r²SCAN": 0.74}, "the_step_across_that_top_in_r²SCAN+rVV10": {"gas's_move_Å": 3.4, "film's_largest_move_Å": 0.2, "smallest_ring_found_that_the_gas_passes_through": "Ta₅O₅", "top_above_the_minima_on_its_two_sides,_at_the_relaxations'_settings_eV": [0.74, 0.06]}}, "cell 4": {"search": "The potential tried 72 windows and relaxed 16 hops among 19 sites, in 5,339 force calls. The path repeats after 11.6 Å. DFT was run at 1 of its 4 tops, and at 3 of rival paths.", "highest_top": {"energy_above_the_free_gas_eV": {"r²SCAN+rVV10": 0.31, "rev-vdW-DF2": 0.39, "PBE0-D3(BJ)": 0.29, "r²SCAN": 0.36}, "r²SCAN+rVV10": {"it_is": "a converged saddle", "zero-point_energy_above_the_free_gas's_eV": 0.05, "gas's_wavenumbers_per_cm": [320, 420], "nearest_contacts_Å": "He···O 2.37, He···O 2.38, He···O 2.56, He···O 2.68, He···O 2.72, He···O 2.80", "gas's_Bader_charge": -0.03, "from_its_centre_to_the_untouched_film's_nearest_atom_Å": 1.84, "film's_largest_move_Å": "O 0.53", "film's_strain_energy_eV": 0.11, "film's_bonds_changed": "none", "film's_atoms_within_4_Å_of_that_centre": "O 1.18 2.03 -0.27; O 0.20 -1.88 1.45; O -1.97 -1.49 -0.66; O -0.37 0.97 -2.47; O -2.50 0.89 -0.57; O 1.93 0.55 1.96; Ta -1.77 -0.30 -2.19; Ta -2.85 -0.56 0.90; Ta 1.36 1.66 -2.22; O 2.73 0.59 -1.34; Ta 2.74 1.43 0.59; O -2.11 0.25 2.41; Ta 1.36 -1.23 2.69; Ta -1.13 -3.21 0.47; O -0.06 -3.29 -1.11; O -0.86 -1.70 -2.99; O -2.44 -2.26 1.60; O -1.06 3.33 -1.25; O 0.41 -0.02 3.94"}}, "barrier_to_diffusion_eV": {"r²SCAN+rVV10": 0.34, "rev-vdW-DF2": 0.4, "PBE0-D3(BJ)": 0.33, "r²SCAN": 0.34}, "the_step_across_that_top_in_r²SCAN+rVV10": {"gas's_move_Å": 5.4, "film's_largest_move_Å": 0.1, "smallest_ring_found_that_the_gas_passes_through": "Ta₅O₅", "top_above_the_minima_on_its_two_sides,_at_the_relaxations'_settings_eV": [0.33, 0.26]}}, "cell 5": {"search": "The potential tried 72 windows and relaxed 27 hops among 24 sites, in 12,070 force calls. The path repeats after 11.2 Å. DFT was run at 1 of its 2 tops, and at 2 of rival paths.", "highest_top": {"energy_above_the_free_gas_eV": {"r²SCAN+rVV10": 0.98, "rev-vdW-DF2": 1.06, "PBE0-D3(BJ)": 0.97, "r²SCAN": 1.04}, "r²SCAN+rVV10": {"it_is": "a converged saddle", "zero-point_energy_above_the_free_gas's_eV": 0.08, "gas's_wavenumbers_per_cm": [490, 730], "nearest_contacts_Å": "He···O 2.04, He···O 2.09, He···O 2.12, He···O 2.24, He···Ta 2.66, He···O 2.70", "gas's_Bader_charge": -0.03, "from_its_centre_to_the_untouched_film's_nearest_atom_Å": 1.83, "film's_largest_move_Å": "O 0.27", "film's_strain_energy_eV": 0.23, "film's_bonds_changed": "none", "film's_atoms_within_4_Å_of_that_centre": "O 0.27 -1.55 1.30; O 0.50 2.00 0.32; O -1.38 0.87 -1.35; O 0.24 -1.36 -1.77; Ta 0.07 -2.65 -0.26; O -1.73 -2.03 -0.43; O 2.79 -0.19 0.18; Ta 2.33 1.66 0.25; Ta -1.01 2.68 -0.68; Ta -1.15 -0.18 -2.91; O -3.32 0.15 0.73; O 0.11 2.61 -2.35; O 2.46 1.93 -1.69; O 2.50 1.57 2.15; Ta 0.97 -2.15 2.94; O -2.77 2.60 -0.01; Ta -3.34 -1.75 0.50; O 1.65 -3.25 -1.44"}}, "barrier_to_diffusion_eV": {"r²SCAN+rVV10": 1.04, "rev-vdW-DF2": 1.14, "PBE0-D3(BJ)": 1.04, "r²SCAN": 1.05}, "the_step_across_that_top_in_r²SCAN+rVV10": {"gas's_move_Å": 7.5, "film's_largest_move_Å": 0.1, "smallest_ring_found_that_the_gas_passes_through": "Ta₆O₆", "top_above_the_minima_on_its_two_sides,_at_the_relaxations'_settings_eV": [0.88, 1.04]}}}, "notes_on_the_results": {"doubts": ["In r²SCAN+rVV10 the gas stops in a dip beside cell 2's highest top, and the top beyond that dip wasn't found, so the value is only a lower bound for that path."]}, "run_times": ["r²SCAN+rVV10 relaxation and vibrations of the free gas, in VASP (1 atoms): 45 s on 16 vCPUs (AMD EPYC).", "single points in r²SCAN+rVV10, then rev-vdW-DF2, then r²SCAN, then PBE0-D3(BJ), in VASP, 16 runs (1 to 106 atoms): 185 to 6,013 s each on 16 vCPUs (AMD EPYC, Intel Xeon).", "r²SCAN+rVV10 relaxation of the film alone, in VASP, 7 runs (105 atoms): 457 to 734 s each on 16 vCPUs (AMD EPYC, Intel Xeon).", "the search for sites and paths with the learned potential PET-MAD-S 1.6, 5 runs (106 atoms): 607 to 2,914 s each on 16 vCPUs (AMD EPYC, Intel Xeon).", "r²SCAN+rVV10 relaxation of the gas at a site, in VASP, 19 runs (106 atoms): 262 to 1,074 s each on 16 vCPUs (AMD EPYC, Intel Xeon).", "r²SCAN+rVV10 search for the saddle at a top, in VASP, 28 runs (106 atoms): 458 to 1,566 s each on 16 vCPUs (AMD EPYC, Intel Xeon).", "r²SCAN+rVV10 relaxations from both sides of the highest top, in VASP, 5 runs (106 atoms): 1,405 to 2,675 s each on 16 vCPUs (AMD EPYC).", "single points in r²SCAN+rVV10, in VASP, 10 runs (105 atoms): 382 to 1,482 s each on 16 vCPUs (AMD EPYC).", "r²SCAN+rVV10 vibrations of the gas in the held film, in VASP, 10 runs (106 atoms): 467 to 982 s each on 16 vCPUs (AMD EPYC, Intel Xeon)."]}